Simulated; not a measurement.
{"what": "Modifying a surface, as before an etch: N replaced by 3 Cl, on bare β-Si₃N₄(10-10)", "coverage": "3 exchanges in the cell, which is 2.3 per nm², or 1/2 for each (1×1) cell of the unreconstructed face", "series": "The coverage changes, through 1, 2, 3, 4 and 6 in the cell.", "method": "Plane-wave PAW DFT in our DFT code, with a smooth cutoff centred on 570 eV, a Γ-centred 2×2 mesh, a dipole correction, and Gaussian smearing of 0.02 eV, extrapolated to zero. Slabs and gases were relaxed in r²SCAN+rVV10. RPBE, rev-vdW-DF2 and HSE06 are single points on the r²SCAN+rVV10 structures and lattice, and of those only rev-vdW-DF2 has dispersion. The cell keeps the untreated lattice, so a modified layer can be strained. Energies have no zero-point, thermal or spin–orbit terms, and none is a barrier. Each slab's energy had a search for lower electronic states, spin-polarised ones included (a lighter one in HSE06). Each gas is the lowest of a few shapes, in each functional's own lowest spin, which needn't be the measured ground state.", "starting_surface": "H₁₂N₄₈Si₃₆, over 132.4 Å². The slab was cut from the bulk crystal, with six planes of Si. Its lowest layers are held at the bulk's places, and their cut bonds are capped with H. Its top was annealed with the learned potential PET-MAD-S 1.6, and r²SCAN+rVV10 then chose among several forms. This is the cleaved face, on which half of the threefold Si atoms have sunk towards a fourth N. It has states in the gap.", "search": "Basin hopping with short anneals, on the learned potentials PET-MAD-XS and PET-MAD-S (1.6), which have no spin, tried 12,287 structures, with the added atoms on the surface, in its bonds and beneath it. From the lowest, 200 more were tried on another learned potential. The lowest structures at a neighbouring coverage (after a further search) and with other added elements were also tried here, first on a learned potential. The structure shown was missed by this coverage's own search, and made from the lowest with another element in the added one's place. The surface's own atoms could move, but none was added or lost beyond the exchange, which fixes only the net composition. A structure didn't count if a molecule had come off, if two like added atoms had bonded, if one lay among the held atoms, or if it stood over 6 Å above the starting top. DFT calculated 19 of them and relaxed 2, with PET-MAD-S choosing the optimiser's steps. The lowest in this cell needn't be the real surface's form, nor one that it can reach.", "known_errors": "This surface's values haven't been checked against measurements. On elemental metals, r²SCAN+rVV10 overbound 14 measured adatoms by a mean 12% of their bonds (0.41 eV), and RPBE erred by 5%. Against nine measured enthalpies of reactions among main-group gases, the bare electronic energies were off by a mean 2% (0.16 eV) in r²SCAN+rVV10, 8% in RPBE, 5% in rev-vdW-DF2 and 2% in HSE06. Against four of tungsten's fluorides, which also lack spin–orbit coupling, r²SCAN+rVV10 overbound by a mean 7% (0.9 eV). Removal energies haven't been checked against measurements, and aren't etch rates. They can jump by several eV between coverages, with how well the hole heals. Of about 1,600 whose remaining atoms another calculation also reached, a fifth were over 10% lower with the rest in its lowest known form. RPBE's removal energies can be far below the others'. In one test each on Si, TiN and HfO₂, relaxing the slabs in RPBE at its own volume raised them by 1, 5 and 19% (up to 0.65 eV), which closed under a fifth of that difference. A second search, twice as hard and from another seed, ended over 0.05 eV a cell above or below the first in 3 of 78 plain overlayers, and in 33 of 76 rebuilt layers. Those 33 differed by a median 3% of the mean reaction energy (0.04 eV), and four by over 10%. On the same structures and one k-point, VASP differed from our DFT code by a mean 0.7% in both 173 reaction energies (0.01 eV) and 100 removal energies (0.03 eV). Lower structures can still have been missed. A rebuilt layer's shift of levels depends on the structure that its search ended in, which all the methods share. In 76 such layers a second search moved it by a mean 22% (0.24 eV) in r²SCAN+rVV10, and by up to 2 eV, with a change of sign. It moved 78 plain overlayers' shifts by a mean 4%, and seven of those by 0.05 to 0.5 eV.", "lowest_structure_in_r²SCAN+rVV10": "Back bonds broken in the cell, besides those of the atoms that were exchanged: 6. Added atoms that lie beneath a neighbour: 0. Atoms other than H, N, O, S and halogens that lie over 1.2 Å from the starting places that they best match: 2 Si (up to 2.8 Å). New bonds among the surface's own atoms: 5 Si–N.", "reaction_energies_eV (negative is downhill)": [{"reaction": "N(surface) + 3 HCl(g) → 3 Cl(surface) + NH₃(g)", "mean_from_the_starting_surface": {"r²SCAN+rVV10": -5.27, "RPBE": -4.17, "rev-vdW-DF2": -4.93, "HSE06": -4.86}, "methods_on_its_sign": "they agree", "mean_from_2_to_3_in_the_cell": {"r²SCAN+rVV10": -4.22, "RPBE": -3.22, "rev-vdW-DF2": -4.04, "HSE06": -3.77}}, {"reaction": "N(surface) + 3/2 Cl₂(g) → 3 Cl(surface) + 1/2 N₂(g)", "mean_from_the_starting_surface": {"r²SCAN+rVV10": -7.16, "RPBE": -6.09, "rev-vdW-DF2": -6.68, "HSE06": -6.69}, "methods_on_its_sign": "they agree"}], "taking_off_an_atom": {"about": "The energy to take one atom of the surface into the gas, alone or with ligands from within 5 Å. PET-MAD-S ranked up to 12 unlike atoms that have enough within that reach, mostly with only their own and the nearest others, and DFT relaxed what the easiest of those left behind. That had no further search, so each value is an upper bound on its reaction's energy in this cell. A lone atom was taken from a modified site. Bonds and moves are net changes, since a like atom can drop into the hole. Only these products were tried.", "from_this_surface": [{"leaves_as": "SiCl₄(g)", "its_unpaired_electrons_in_r²SCAN+rVV10": 0, "energy_eV": {"r²SCAN+rVV10": 7.7, "RPBE": 4.62, "rev-vdW-DF2": 7.04, "HSE06": 6.75}, "methods_on_the_sign": "they agree", "bonds_cut": {"Si–N": 3, "Si–Cl": 3}, "net_bonds_gained_by_the_rest": {"Si–Cl": -1}, "its_ligands": "It had 1 of its 4 ligands, and took 3 from other atoms.", "atoms_tried": 12, "largest_move_of_the_rest_Å": 0.47}]}, "the_modified_layer": {"about": "All in r²SCAN+rVV10, as means over each group. For the surface's own atoms, two numbers are the values before and after the modification. Bonds are judged by distance. A back bond joins two of the starting surface's atoms, other than H and terminal groups, and counts as broken once it's 25% longer or another atom has gone into it. ICOHP (more negative for a stronger covalent bond, and not a bond energy) and the bond order ICOBI come from our DFT code's own, still provisional projection, and compare only between bonds of the same elements. Bader's charges are left out where their basins are in doubt. Löwdin's depend on the projection, and show only trends.", "added_atoms": [{"atoms": "8 Cl, bonded to 1 Si", "height_over_those_Å": 1.88, "Bader_charge_e": -0.78, "Löwdin_charge_e": -0.2, "Cl–Si": {"length_Å": 2.034, "ICOHP_eV": -7.92, "ICOBI": 0.9}}, {"atoms": "1 Cl, bonded to 2 Si", "height_over_those_Å": 1.36, "Bader_charge_e": -0.78, "Löwdin_charge_e": -0.04, "Cl–Si": {"length_Å": 2.244, "range_Å": [2.18, 2.31], "ICOHP_eV": -4.83, "ICOBI": 0.56}}], "lowest_and_highest_added_atom_over_the_starting_top_Å": [0.39, 2.84], "mean_distance_to_the_nearest_like_added_atom_Å": {"Cl": 3.42}, "the_surface's_atoms": [{"atoms": "10 Si, bonded to 1 Cl of the added atoms", "rise_Å": 0.44, "Bader_charge_e": [3.14, 3.16], "change_of_Löwdin_charge_e": -0.08, "back_bonds_an_atom": {"before": 3.7, "kept": 2.7, "broken": 0.6, "lost_in_the_exchange": 0.4, "new": {"N": 0.3}}, "kept_back_bonds": {"to": "N", "length_Å": [1.723, 1.718], "ICOHP_eV": [-8.25, -8.12], "ICOBI": [0.83, 0.808]}}], "broken_back_bonds_in_the_cell": 6}, "levels_eV": {"about": "The edges are the highest filled and lowest empty levels on the mesh, from the vacuum over the top face. The whole slab's are often states of its untreated back, so the upper half's take only levels with a third or more of their weight above about the starting slab's middle, and can jump by 1 eV or more as a level crosses that share. They are a thin slab's, which may be surface states, and aren't the bulk's ionisation energy or electron affinity.", "edges": {"r²SCAN+rVV10": {"before": {"whole_slab": [-5.14, -3.24], "upper_half": [-5.14, -3.24]}, "after": {"whole_slab": [-5.86, -2.42], "upper_half": [-5.86, -2.42]}}, "HSE06": {"before": {"whole_slab": [-5.7, -2.94], "upper_half": [-5.7, -2.94]}, "after": {"whole_slab": [-6.47, -2.21], "upper_half": [-6.47, -2.21]}}}, "rise_of_the_vacuum_level_over_the_held_atoms'_potential": {"r²SCAN+rVV10": 0.16, "RPBE": 0.21, "rev-vdW-DF2": 0.11, "HSE06": 0.18}}, "other_structures": {"others_that_r²SCAN+rVV10_relaxed_to_within_0.01_to_0.2_eV_a_cell": 0, "some_with_other_sites_or_bonds (which needn't be the next lowest)": [{"r²SCAN+rVV10_energy_above_this_one_eV_a_cell": 0.79, "added_atoms": "6 Cl bonded to 1 Si; 3 Cl bonded to 2 Si. Broken bonds of the surface's own: 3."}]}, "structure": {"about": "Relaxed in r²SCAN+rVV10, in Cartesian Å, and without its 36 deepest atoms.", "cell": [[11.558, 0.0, 0.0], [-1.572, 11.451, 0.0], [0.0, 0.0, 26.0]], "added": ["Cl 2.83 1.71 11.22", "Cl -0.37 9.60 10.92", "Cl 7.81 3.15 10.82", "Cl 5.37 5.26 10.81", "Cl 3.28 7.78 10.65", "Cl 10.67 1.48 10.64", "Cl -0.39 5.02 8.90", "Cl 6.82 8.81 8.88", "Cl 4.41 10.67 8.77"], "others": ["Si 2.67 1.49 9.24", "Si -0.27 9.83 8.89", "Si 7.75 3.38 8.79", "Si 5.54 5.22 8.77", "Si 3.41 7.07 8.75", "Si 9.96 1.54 8.74", "N 0.65 11.27 8.65", "N 1.83 2.83 8.41", "N 9.04 6.98 8.35", "N 2.27 5.87 8.30", "N 8.89 0.26 8.29", "N 7.13 4.88 8.26", "N 4.06 1.34 8.25", "N 4.43 4.02 8.23", "N 9.30 3.00 8.19", "N 6.69 2.15 8.19", "N 4.97 6.71 8.18", "N 9.72 9.79 8.15", "N 0.09 8.25 8.14", "Si 2.75 4.28 7.78", "N 2.68 8.24 7.73", "N 11.16 0.97 7.68", "Si 7.39 0.69 7.67", "Si 5.08 2.54 7.67", "Si 9.95 8.12 7.66", "Si 1.27 7.17 7.52", "Si 8.69 10.92 7.45", "Si 8.17 6.03 7.37", "Si 5.95 7.83 7.32", "Si 10.30 4.10 7.30", "Si 3.16 0.27 7.26", "Si 0.85 2.04 7.20", "Si 3.55 9.51 7.14", "N 4.96 8.93 6.37", "N 7.05 6.96 6.35", "N 2.63 10.71 6.35", "N -0.05 3.28 6.35", "N 9.25 5.05 6.35", "N 2.05 1.17 6.29", "N 2.82 4.35 5.99", "N 0.77 6.44 5.99", "N 7.21 0.54 5.98", "N 7.98 10.26 5.97", "N 5.06 2.49 5.94", "N 10.01 8.19 5.90", "Si 6.14 1.52 5.00", "Si 6.75 11.06 5.00", "Si 3.95 3.42 5.00", "Si 8.94 9.15 5.00", "Si -0.43 7.24 5.00", "Si 1.76 5.33 5.00", "Si 2.61 10.73 4.63", "Si 4.80 8.82 4.63", "Si 2.00 1.19 4.63", "Si 6.99 6.91 4.63", "Si 9.18 5.00 4.63", "Si -0.19 3.10 4.63"]}, "beyond_DFT": {"method": "The RPA is exact exchange and the random-phase approximation's correlation on PBEsol's orbitals, in our DFT code, as single points without spin on the r²SCAN+rVV10 structures, and rSE adds renormalised single excitations. The slabs have one shifted k-point, or 2×2 where that needed a large correction, and 10 Å or more of vacuum, and the response a cutoff of 200 eV, with our DFT code's own corrections for the mesh and that cutoff. A 2×2 mesh moved three such energies by at most 2%, and six with large corrections by 1 to 22% (about 0.02 eV at most). 400 eV moved three on Si(100) by about 1%. These values haven't been checked against measurements.", "k_mesh": "1×1", "reaction": "N(surface) + 3 HCl(g) → 3 Cl(surface) + NH₃(g)", "mean_from_the_starting_surface_eV": {"RPA": -4.91, "RPA+rSE": -4.91}}, "run_times": ["r²SCAN+rVV10 relaxation of the starting surface in our DFT code, with other functionals' single points (96 atoms): 328 s on 16 vCPUs (AMD EPYC).", "r²SCAN+rVV10 relaxations of a gas in our DFT code, with other functionals' single points, 5 runs (2 to 5 atoms): 56 to 291 s each on 8 vCPUs (AMD EPYC).", "relaxations with the treatment undone, on the learned potential PET-MAD-S (1.6): 135 s on 16 vCPUs (Intel Xeon).", "HSE06 single points in our DFT code, from r²SCAN+rVV10's states (96 atoms): 635 s on 32 vCPUs (Intel Xeon).", "basin hopping on the learned potentials PET-MAD-XS and PET-MAD-S (1.6), 3 runs (102 atoms): 1,668 to 2,445 s each on 16 vCPUs (AMD EPYC, Intel Xeon).", "random changes to structures, with no calculation: 9 s on 4 vCPUs (Intel Xeon).", "relaxations with a learned potential, and not DFT, 3 runs (102 atoms): 1 to 18 s each on one shared H100.", "r²SCAN+rVV10 relaxations of a coverage's candidates in our DFT code, with other functionals' single points, 2 runs (102 atoms): 508 to 1,128 s each on 16 vCPUs (AMD EPYC, AMD EPYC 9755).", "r²SCAN+rVV10 relaxations of the surfaces that products leave behind, in our DFT code, with other functionals' single points (97 atoms): 331 s on 16 vCPUs (AMD EPYC).", "HSE06 single points in our DFT code, from r²SCAN+rVV10's states (102 atoms): 46 s on one H100.", "the RPA on PBEsol's orbitals, in our DFT code, 3 runs (2 to 102 atoms): 12 to 50 s each on one H100.", "the RPA on PBEsol's orbitals, in our DFT code (4 atoms): 11 s on one H200."]}